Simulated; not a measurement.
{"formula": "La4CoIn", "space_group": "C2/m", "property": "plasma frequency and Fermi velocity", "method": {"name": "r²SCAN", "program": "The DFT code and BoltzTraP2 26.3.1", "known_error": "In our tests on 28 metals, its plasma frequencies missed the measured ones by 13% in the median and were mostly too high, most of all in the magnets Fe and FeSn, at 1.7 and 2.6 times the measured."}, "notes": ["BoltzTraP2 interpolated the bands from 3883 irreducible k-points. The sums over the Fermi surface are at 300 K, without spin–orbit coupling. The plasma frequency is Drude's, unscreened. All electrons are taken to have one mean free path λ, which isn't calculated. Correlations that make electrons heavier are left out.", "The remaining notes are on the crystal's structure and ground state.", "r²SCAN puts the magnetic metals Cr, Fe and Co too low in energy beside many of their compounds, so one that has been made can seem unstable, most of all where that element is among its competing phases."], "values": {"plasma_frequency_eV": 1.82, "rms_fermi_velocity_1e5_m_per_s": 2.15, "resistivity_times_mean_free_path_1e-16_ohm_m2": 34.3, "lowest_plasma_frequency_eV": 1.65, "highest_plasma_frequency_eV": 2.02, "resistivity_times_mean_free_path_along_best_axis_1e-16_ohm_m2": 28.4, "resistivity_times_mean_free_path_along_worst_axis_1e-16_ohm_m2": 41.5}, "structure": {"cell": {"a": 17.488, "b": 7.188, "c": 6.093, "beta": 109.6}, "sites": [["La", "4g", 0, 0.2441, 0], ["La", "4i", 0.3027, 0, 0.7931], ["La", "8j", 0.1187, 0.2424, 0.6117], ["Co", "4i", 0.4658, 0, 0.6473], ["In", "4i", 0.1922, 0, 0.1945]], "relaxed_in": "r²SCAN", "starting_structure": "a calculated one from the Alexandria database"}, "ground_state": {"method": "r²SCAN", "program": "dft", "energy_above_hull_meV_per_atom": 29, "magnetic_order": "none"}, "notes_on_the_results": {"notes": ["The plasma frequency is 2.02 eV along b, 1.76 at 3° from a and 1.65 at 3° from the normal to the ab plane, with a root mean square of 1.82. On their own k-mesh, these sums have 0.82 states per eV and atom at the Fermi level.", "The resistivity times λ is 28.4 × 10⁻¹⁶ Ω m² along b, 35.6 at 9° from a and 41.5 at 9° from the normal to the ab plane, with a harmonic mean of 34.3."]}, "run_times": {"this_property": ["r²SCAN single point with band energies, 11 runs (12 atoms, 147 k-points): from 21 s (bands at 66 k-points) to 1.9 min (bands at 1,214 k-points) on 16 vCPUs (AMD EPYC), summing to 13 min.", "BoltzTraP2, band interpolation and Boltzmann transport, 4 runs (12 atoms): from 3 s (8 bands, 66 irreducible k-points) to 10 s (9 bands, 1,214 irreducible k-points) on 4 vCPUs (AMD EPYC), summing to 20 s.", "BoltzTraP2, band interpolation and Boltzmann transport (12 atoms, 9 bands, 3,883 irreducible k-points): 45 s on 32 vCPUs (Intel Xeon).", "Together these used 3.8 vCPU-hours."]}}